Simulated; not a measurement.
{"guest": "S", "face": "Cu(111)", "about": "S in place of Cu, from the face inwards. That bears on whether it gathers at the face of a growing film of Cu, or is buried in it.", "method": "Plane-wave PAW DFT in VASP 6.6.1, with its usual datasets at 450 eV. rev-vdW-DF2 made the structures, from the proposals of the learned potential PET-MAD. RPBE, BEEF-vdW and r²SCAN+rVV10 are single points on those, with all lengths scaled to each one's own lattice. The face is an ideal one, in a small cell with no other defect, and energies are electronic unless they say otherwise. The slab is Cu54, 10.4 Å thick with its lowest 18 atoms held, in a cell of 0.51 nm² by 23.9 Å. Its k-mesh is 3×3 for structures and 7×7 for energies, which are extrapolated from a Gaussian smearing of 0.2 eV, and have a dipole correction. The slab's runs have no spin, and each state was tested for a magnet from one start in rev-vdW-DF2. Against rev-vdW-DF2's, lengths are +2.0% in RPBE, +1.6% in BEEF-vdW, -1.0% in r²SCAN+rVV10. The guest is counted from H2S less H2, in the gas, and the atom that it replaces from solid Cu.", "search": "One Cu atom was replaced in each of 3 of its planes. At each site, PET-MAD relaxed 32 starts up to 1.5 Å off the site, and DFT the lowest one or two that stayed within 2.4 Å of it and left the other atoms on theirs. Any structure in which whole planes of the film had slid was set aside, even if lower, since these values are for the unfaulted film. The guest may be lower between the atoms, on top of the face, or where a neighbour has filled the site, none of which is sought here, and nor is any barrier.", "known_errors": ["Our check against measurements, mostly quoted ones, had only lone atoms in pure metals, with no halogen and only two on a lattice site. It added the interstitials' zero-point energies. For the deepest H's energy against the enthalpy of solution in the bulk, in 14 cases (H), rev-vdW-DF2 was off by a mean 0.11 eV (24% of their mean size), and by 21% in the changes between them, which met our mark. The first figure is 42% in RPBE, 52% in BEEF-vdW and 23% in r²SCAN+rVV10. For the face's state against the deepest, beside the enthalpy of segregation, in 15 cases (C, S, Si and H), rev-vdW-DF2 was off by a mean 0.29 eV (23% of their mean size), and by 56% in the changes between them, which missed our mark. The first figure is 25% in RPBE, 25% in BEEF-vdW and 30% in r²SCAN+rVV10. Those on a lattice site were off by 0.70 eV (50%) and 0.75 eV (79%), against measurements that we had marked beforehand as weak.", "In random samples, the differences between a case's states and tops moved by a mean 0.01 eV (1% of their mean size) and at most 0.10 eV, in 174 cases, with two more k-points each way in rev-vdW-DF2. Lone atoms' formation energies then moved by a mean 0.01 eV (1% of their mean size) and at most 0.14 eV, in 171 cases. The Bader charges' grid wasn't tested.", "Our DFT code, a second code with its own datasets, differed on the energies between states and tops by a mean 0.02 eV (1% of their mean size) and at most 0.14 eV, in 122 cases, and in r²SCAN+rVV10 by a mean 0.02 eV (1% of their mean size) and at most 0.15 eV, in 122 cases. It didn't repeat the formation energies.", "On lattice sites, a larger slab moved those differences in rev-vdW-DF2 by a mean 0.11 eV (13% of their mean size) and at most 0.53 eV, in 18 cases, and the formation energies by a mean 0.09 eV (5% of their mean size) and at most 0.59 eV, in 20 cases.", "Between the atoms, a larger slab moved those differences in rev-vdW-DF2 by a mean 0.08 eV (4% of their mean size) and at most 0.37 eV, in 9 cases, and the formation energies by a mean 0.05 eV (4% of their mean size) and at most 0.20 eV, in 9 cases.", "With three times the starts, on the same potential, 1 of 119 states and 1 of 15 tops were new or over 0.05 eV lower."], "sites": [{"site_under_the_outermost_atoms_Å": 0.0, "the_guest_lies": "in the site", "formation_energy_eV": {"rev-vdW-DF2": -0.74, "RPBE": -0.15, "BEEF-vdW": -0.46, "r²SCAN+rVV10": -0.81, "range": "0.66 eV, 122% of their mean size", "signs": "agree"}, "energy_over_that_at_4.1_Å_eV": {"rev-vdW-DF2": -1.27, "RPBE": -1.25, "BEEF-vdW": -1.21, "r²SCAN+rVV10": -1.53, "range": "0.32 eV, 24% of their mean size", "signs": "agree"}, "in_rev-vdW-DF2": {"move_off_the_site_Å": 0.2, "height_over_the_clean_face's_outermost_atoms_Å": 0.17, "nearest_neighbours_Å": {"Cu": [2.49, 2.5, 2.56, 2.59, 2.64, 2.65, 2.66, 2.66, 2.74]}, "bader_charge_e": -0.66, "largest_move_of_a_film_atom_Å": 0.04, "it_and_its_neighbours_Å": "S 0.00 0.00 0.17; Cu 1.26 2.14 0.02; Cu -1.30 2.14 0.02; Cu 2.55 -0.09 0.01; Cu -2.59 -0.09 0.01; Cu 1.26 -2.31 0.00; Cu 1.26 0.64 -2.07; Cu -1.29 0.64 -2.07; Cu -1.30 -2.32 0.00; Cu -0.02 -1.57 -2.08"}}, {"site_under_the_outermost_atoms_Å": 2.1, "the_guest_lies": "in the site", "formation_energy_eV": {"rev-vdW-DF2": 0.47, "RPBE": 1.03, "BEEF-vdW": 0.67, "r²SCAN+rVV10": 0.66, "range": "0.56 eV, 79% of their mean size", "signs": "agree"}, "energy_over_that_at_4.1_Å_eV": {"rev-vdW-DF2": -0.06, "RPBE": -0.07, "BEEF-vdW": -0.08, "r²SCAN+rVV10": -0.06, "range": "0.02 eV, of values near zero", "signs": "agree"}, "in_rev-vdW-DF2": {"move_off_the_site_Å": 0.22, "height_over_the_clean_face's_outermost_atoms_Å": -2.27, "nearest_neighbours_Å": {"Cu": [2.43, 2.43, 2.43, 2.57, 2.57, 2.57, 2.57, 2.57, 2.58, 2.8, 2.8, 2.8]}, "bader_charge_e": -0.62, "largest_move_of_a_film_atom_Å": 0.1, "it_and_its_neighbours_Å": "S 0.00 0.00 -2.27; Cu 0.00 -1.50 -4.18; Cu -1.30 0.75 -4.18; Cu 1.30 0.75 -4.18; Cu -1.28 -2.22 -2.04; Cu 1.28 -2.22 -2.04; Cu -2.56 0.00 -2.04; Cu 2.56 0.00 -2.04; Cu -1.28 2.22 -2.04; Cu 1.28 2.22 -2.04; Cu 1.29 -0.74 0.10; Cu 0.00 1.49 0.10; Cu -1.29 -0.74 0.10"}}, {"site_under_the_outermost_atoms_Å": 4.1, "the_guest_lies": "in the site", "formation_energy_eV": {"rev-vdW-DF2": 0.53, "RPBE": 1.1, "BEEF-vdW": 0.74, "r²SCAN+rVV10": 0.72, "range": "0.57 eV, 74% of their mean size", "signs": "agree"}, "in_rev-vdW-DF2": {"move_off_the_site_Å": 0.06, "height_over_the_clean_face's_outermost_atoms_Å": -4.21, "nearest_neighbours_Å": {"Cu": [2.53, 2.53, 2.54, 2.57, 2.58, 2.58, 2.58, 2.58, 2.58, 2.63, 2.63, 2.64]}, "bader_charge_e": -0.63, "largest_move_of_a_film_atom_Å": 0.03, "it_and_its_neighbours_Å": "S 0.00 0.00 -4.21; Cu -1.29 0.75 -6.25; Cu 0.00 -1.49 -6.25; Cu 1.30 0.75 -6.25; Cu -2.57 0.00 -4.14; Cu -1.29 -2.23 -4.14; Cu -1.29 2.23 -4.14; Cu 1.29 2.23 -4.14; Cu 1.29 -2.23 -4.14; Cu 2.58 0.00 -4.14; Cu -1.29 -0.75 -2.03; Cu 0.00 1.49 -2.03; Cu 1.29 -0.75 -2.03"}}], "run_times": ["rev-vdW-DF2 single points on a crystal at several volumes in VASP (1 atoms): 406 s on 16 vCPUs (AMD EPYC).", "RPBE single points on a crystal at several volumes in VASP (1 atoms): 24 s on 16 vCPUs (AMD EPYC).", "BEEF-vdW single points on a crystal at several volumes in VASP (1 atoms): 333 s on 16 vCPUs (AMD EPYC).", "r²SCAN+rVV10 single points on a crystal at several volumes in VASP (1 atoms): 81 s on 16 vCPUs (AMD EPYC).", "a search with the learned potential PET-MAD, 4 runs (54 atoms): 42 to 75 s each on 16 vCPUs (AMD EPYC, Intel Xeon).", "rev-vdW-DF2 relaxation of a slab in VASP, with the learned potential PET-MAD choosing the steps, 5 runs (54 atoms): 513 to 814 s each on 16 vCPUs (AMD EPYC).", "rev-vdW-DF2 single point on a slab in VASP, with Bader's charges by critic2, 4 runs (54 atoms): 702 to 1,280 s each on 16 vCPUs (AMD EPYC).", "RPBE, BEEF-vdW and r²SCAN+rVV10 single points on a slab in VASP, 4 runs (54 atoms): 4,654 to 6,161 s each on 16 vCPUs (AMD EPYC, Intel Xeon).", "rev-vdW-DF2 test for spin in VASP, 4 runs (54 atoms): 796 to 973 s each on 16 vCPUs (AMD EPYC, Intel Xeon).", "rev-vdW-DF2 relaxation of a molecule, and its single points in four functionals, in VASP, 2 runs (2 to 3 atoms): 132 to 206 s each on 16 vCPUs (AMD EPYC)."]}